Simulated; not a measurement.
{"formula": "Li2BaP2O7", "space_group": "C2/c", "property": "effective masses", "method": {"name": "r²SCAN without spin–orbit coupling or phonons, as the bare bands' conductivity masses, averaged over each edge's carriers at 300 K", "program": "The DFT code and BoltzTraP2 26.3.1", "known_error": "We have no test on bands as narrow as its holes', whose masses depend strongly on the functional, and whose real carriers often hop as small polarons, while in our tests the electrons' masses of 12 semiconductors were 8% off HSE06's."}, "notes": ["A carrier's mass is the harmonic mean over directions.", "The distance to the next band is the least at one k-point, among the states within 0.1 eV of the edge.", "Values are capped at 50 mₑ. A heavier mass is only rough, and the interpolation's noise can make it far too light.", "Coordinates of k are in the reciprocal axes of the conventional cell.", "The remaining notes are on the crystal's structure and ground state.", "The gap in r²SCAN is typically 20 to 30% too narrow, by our tests."], "values": {"electron_mass_mₑ": 0.54, "electron_masses_by_direction_mₑ": {"at 8° from a": 0.51, "along b": 0.54, "at 8° from the normal to the ab plane": 0.57}, "electron_density_of_states_mass_mₑ": 0.53, "effective_density_of_conduction_states_at_300_K_per_cm3": 9.7e+18, "conduction_bottom_at": "Γ", "distance_to_the_next_conduction_band_eV": 0.48, "hole_mass_mₑ": 7.4, "hole_masses_by_direction_mₑ": {"at 4° from [101]": 4.0, "at 31° from a": 6.6, "along b": "over 50"}, "hole_density_of_states_mass_mₑ": 9.8, "effective_density_of_valence_states_at_300_K_per_cm3": 7.7e+20, "valence_top_at": "zone-boundary point k = (0.5, 0.5, −0.5)", "distance_to_the_next_valence_band_eV": 0.0}, "structure": {"cell": {"a": 7.095, "b": 12.13, "c": 13.855, "beta": 90.73}, "sites": [["Li", "4e", 0, 0.232, 0.25], ["Li", "4e", 0, 0.7665, 0.25], ["Li", "8f", 0.036, 0.2332, 0.5095], ["Ba", "8f", 0.1833, 0.0268, 0.1206], ["P", "8f", 0.1788, 0.3948, 0.62], ["P", "8f", 0.2184, 0.3686, 0.1348], ["O", "8f", 0.0041, 0.3248, 0.6348], ["O", "8f", 0.0857, 0.274, 0.1118], ["O", "8f", 0.0895, 0.4806, 0.1219], ["O", "8f", 0.1224, 0.1138, 0.9362], ["O", "8f", 0.1732, 0.1107, 0.3002], ["O", "8f", 0.2173, 0.1352, 0.7603], ["O", "8f", 0.2387, 0.1258, 0.4789]], "relaxed_in": "r²SCAN", "starting_structure": "a measured one from the Crystallography Open Database"}, "ground_state": {"method": "r²SCAN", "program": "dft", "energy_above_hull_meV_per_atom": 0, "magnetic_order": "none"}, "notes_on_the_results": {"notes": ["Holes, whose edge lies at the zone-boundary point k = (0.5, 0.5, −0.5): 4.03 mₑ at 4° from [101], 6.64 at 31° from a and 110 along b, with a harmonic mean of 7.36. Their density-of-states mass, with all bands and valleys, is 9.83 mₑ. At the edge's own wavevector, the next band lies 0.18 eV lower. Among the states within 0.1 eV of the edge, that vertical distance falls to zero."]}, "run_times": {"this_property": ["r²SCAN single point with band energies, 6 runs (48 atoms, 16 k-points): from 21 s (bands at 34 k-points) to 76 s (bands at 320 k-points) on 16 vCPUs (AMD EPYC), summing to 4.8 min.", "BoltzTraP2, band interpolation and Boltzmann transport (48 atoms, 11 bands, 559 irreducible k-points): 22 s on 4 vCPUs (AMD EPYC).", "Together these used 79 vCPU-minutes."]}}